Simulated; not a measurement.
{"formula": "BaAuAlSn2", "space_group": "I4mm", "property": "electric field gradients and quadrupole couplings", "method": {"name": "r²SCAN", "program": "dft", "known_error": "These runs use's own PAW data, which differ from the ground state's."}, "notes": ["The gradients are for atoms at rest. Vzz is the tensor's principal value of largest size. A coupling is the size of eQVzz/h, for the isotope's tabulated quadrupole moment Q (Stone, IAEA, INDC(NDS)-0833, 2021).", "Spin–orbit coupling is left out, which can move the gradients at and beside Au and Sn. In our tests it moved some heavy elements' by next to nothing, and Bi's in Bi₂Se₃ by over half."], "caution": "Some of these results are doubtful; see the notes after them.", "values": {"sites": {"Ba": {"Vzz_1e21_V_per_m2": 5.19, "asymmetry": 0.0, "isotope": "137Ba", "quadrupole_coupling_size_MHz": 29.6, "highest_NQR_line_MHz": 14.8}, "Au": {"Vzz_1e21_V_per_m2": -10.2, "asymmetry": 0.0, "Vzz_axis": "along c (towards a neighbouring Al)", "isotope": "197Au", "quadrupole_coupling_size_MHz": 135, "highest_NQR_line_MHz": 67.7}, "Al": {"Vzz_1e21_V_per_m2": -2.2, "asymmetry": 0.0, "isotope": "27Al", "quadrupole_coupling_size_MHz": 7.79, "highest_NQR_line_MHz": 2.34}, "Sn": {"Vzz_1e21_V_per_m2": -16.1, "asymmetry": 0.19}}}, "structure": {"cell": {"a": 4.838, "c": 11.248}, "sites": [["Ba", "2a", 0, 0, 0], ["Au", "2a", 0, 0, 0.3876], ["Al", "2a", 0, 0, 0.6099], ["Sn", "4b", 0, 0.5, 0.2508]], "relaxed_in": "r²SCAN", "starting_structure": "a calculated one from the Open Quantum Materials Database"}, "ground_state": {"method": "r²SCAN", "program": "dft", "energy_above_hull_meV_per_atom": 51, "magnetic_order": "none"}, "notes_on_the_results": {"notes": ["At Au, a coarser mesh of k-points changes the gradient by 7%.", "By Löwdin's projections in the DFT code, Au's d orbitals hold 9.61 electrons, and dxy + dx²−y² − (dxz + dyz)/2 − dz² is +0.01, with z along the axis of Vzz. These counts move charge from anions to cations, so they compare only between sites with like neighbours, and to about 0.03 electron. A positive imbalance makes Vzz more positive, but uneven p orbitals, which aren't counted, often outweigh it.", "The gradient at Au is less sure than the known error says. Those of linear gold(I) were 11 to 38% too small, and those of square-planar gold(III) up to 1.9 mm/s off, most of all where the measured one is near zero.", "At Ba, Al and Sn, a coarser mesh of k-points may change the gradient by up to a quarter, or by 0.04 × 10²¹ V/m² where it is small."]}, "run_times": {"this_property": ["r²SCAN single point with electric field gradients (5 atoms, 3,200 k-points): 57 s on 4 vCPUs (Intel Xeon).", "r²SCAN single point with electric field gradients on a coarser k-mesh as a check (5 atoms, 1,600 k-points): 34 s on 4 vCPUs (Intel Xeon).", "r²SCAN single point (5 atoms, 600 k-points): 15 s on 4 vCPUs (AMD EPYC).", "Together these used 7.1 vCPU-minutes."]}}